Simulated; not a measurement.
{"formula": "YSbAt6", "space_group": "C2", "property": "Mössbauer parameters", "of": {"nucleus": "121Sb"}, "method": {"name": "r²SCAN+rVV10", "program": "dft", "known_error": "In our tests its isomer shifts missed 16 measured ones by 0.5 mm/s on average, and its quadrupole couplings missed 83 measured ones of various elements, three of them Sb's, by 10% in the median."}, "notes": ["The parameters are for atoms at rest. Velocities are for the γ ray of 37.13 keV. The coupling is eQVzz, for the ground level's tabulated quadrupole moment Q of −543 mb (Stone, IAEA, INDC(NDS)-0833, 2021).", "The isomer shift is against InSb, from the density at the nucleus by a straight line that is fitted to the measured shifts of 16 sites. In our tests that line put InSb itself at +0.47 mm/s, and not at zero. How well it ranks similar crystals hasn't been tested.", "Spin–orbit coupling is left out, which can move the gradients at and beside Sb and At. In our tests it moved some heavy elements' by next to nothing, and Bi's in Bi₂Se₃ by over half.", "The remaining notes are on the crystal's structure and ground state.", "Nearly all the compounds of At from which the hull is built are copies of like elements' compounds, so a missing competing phase is likelier than usual.", "Spin–orbit coupling, left out unless a result names it, is strong in At. In our r²SCAN tests it raised four astatides' formation energies by 0.2 eV per At atom, lowered KAtF₄'s by as much, and narrowed the astatides' gaps by up to 0.9 eV.", "The gap in r²SCAN+rVV10 is typically 20 to 30% too narrow, by our tests.", "With spin–orbit coupling a gap in r²SCAN+rVV10 is usually too narrow, so it needn't be nearer the real one than the gap without."], "values": {"sites": {"Sb": {"isomer_shift_mm_per_s": -7.69, "quadrupole_coupling_mm_per_s": 0.66, "Vzz_1e21_V_per_m2": -1.5, "asymmetry": 0.33, "Vzz_axis": "at 61° to its shortest bond (to At)"}}}, "structure": {"cell": {"a": 7.635, "b": 13.217, "c": 7.545, "beta": 109.52}, "sites": [["Y", "2a", 0, 0, 0], ["Sb", "2a", 0, 0.334, 0], ["At", "4c", 0.253, 0.6663, 0.7408], ["At", "4c", 0.2483, 0.3345, 0.7458], ["At", "4c", 0.2512, 0.4988, 0.2548]], "relaxed_in": "r²SCAN+rVV10", "starting_structure": "a guess, made by putting other elements into another crystal's structure, with its cell estimated from like compounds, by learned potentials and a fit to DFT's volumes"}, "ground_state": {"method": "r²SCAN+rVV10", "program": "dft", "energy_above_hull_meV_per_atom": 6, "magnetic_order": "none"}, "notes_on_the_results": {"notes": ["By Löwdin's projections, Sb's valence shell holds 1.98 s and 2.55 p electrons, of which the p orbital along the axis of Vzz holds 0.85 electrons, and the two across it 0.85 each on average. These counts move charge from anions to cations, so they compare only between sites with like neighbours, and to about 0.03 electron. In our tests an imbalance of under 0.2 electron followed the gradient poorly. In a few test crystals an s electron was worth about −19 mm/s of shift, and a p electron +1."]}, "run_times": {"this_property": ["r²SCAN+rVV10 single point with electric field gradients (8 atoms, 5×5×5 k-mesh): 75 s on 4 vCPUs (Intel Xeon).", "r²SCAN+rVV10 single point (8 atoms, 5×5×5 k-mesh): 4.2 min on 4 vCPUs (Intel Xeon).", "Together these used 22 vCPU-minutes."]}}